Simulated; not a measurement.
{"material": "amorphous Ge₃₉As₃₁Te₃₀", "family": "selector and phase-change alloys", "design": {"base": "Te", "second": "Ge", "second_percent": 39, "third": "As", "third_percent": 31, "fourth": null, "fourth_percent": 0}, "nominal_atomic_percent": {"As": 31.0, "Ge": 39.0, "Te": 30.0}, "method": "One cell of this glass, which learned potentials quenched from the melt and DFT then relaxed. One cell's values scatter about the glass's. The melts were cooled under a load, which was chosen to bring six trial glasses near their measured densities. So fast a quench leaves more disorder than a real glass has, and the composition may really crystallise or unmix. VASP then calculated the cells in r²SCAN+rVV10 at one k-point, without spin. A cell counts as relaxed if no force is over 0.15 eV/Å. A learned potential proposes how the ions follow a strain or a field, and directions in which it slides are pinned. That can leave one cell's modulus a fifth too high. The moduli are Voigt's averages, an upper bound. Neighbours are counted within 0.4 Å of the sum of their covalent radii but not across four-membered rings, and their means are over the atoms. The mean bond length averages each kind of bond's median. The formation energy is from the elements' crystals and molecules, whose runs had their own cutoff and k-meshes, with no correction. The electrons' responses are plain r²SCAN's. The spectrum is of independent electrons on a finer mesh, with the empty bands raised by HSE06's shift. Tauc's line is fitted where α is 100,000 to 400,000 per cm. The index is at 1550 nm, from that spectrum alone. The index leaves out the defects' absorption, below the Tauc gap or under 0.25 eV in r²SCAN. A nearly gapless cell's index can be a fifth from the others'.", "check_against_measurements": {"summary": "Against measurements on chalcogenide films and glasses, this method's mean error, and its root-mean-square error in a change, were: density 3% low and 4% (32 cases, and 1 with no value); Young's modulus 14% low and 20% (32 cases); index 7% high and 11% (18 cases); dielectric constant κ 4% high and 24% (8 cases, and 2 with no value); Tauc gap 22% low and 29% (27 cases). Over amorphous materials of all sorts, they were 1% high and 2% for 50 bond lengths, and 1% high and 13% for 53 coordination numbers. Between like materials the Tauc gap did no better than predicting no change. There were too few cases to judge dielectric constant κ. No formation energy or thermal conductivity was compared.", "properties": {"density": {"bar": "met", "least_change_taken_as_resolved": "10%"}, "Young's modulus": {"bar": "missed, with an error in a change of 20%, against a bar of 13% and 44% for predicting no change", "least_change_taken_as_resolved": "22%"}, "refractive index": {"bar": "missed, with an error in a change of 11%, against a bar of 3.5% and 22% for predicting no change", "least_change_taken_as_resolved": "13%"}, "mean bond length": {"bar": "missed, with an error in a change of 2.7% among films, against a bar of 2% and 22% for predicting no change", "least_change_taken_as_resolved": "4%"}, "mean coordination number": {"bar": "missed, with an error in a change of 13% (15% among films), against a bar of 10% and 69% for predicting no change", "least_change_taken_as_resolved": "17%"}}, "failed": {"Tauc gap, between like materials": "an error in a change of 29%, against a bar of 9% and 24% for predicting no change"}}, "atoms_in_the_cell": {"As": 32, "Ge": 40, "Te": 31}, "density_g_per_cm3": 5.294, "youngs_modulus_gpa": 31.263, "mean_coordination": 3.146, "mean_bond_length_angstrom": 2.568, "formation_energy_ev_per_atom": 0.092, "refractive_index": 4.676, "tauc_gap_ev": 0.45, "bulk_modulus_gpa": 23.953, "shear_modulus_gpa": 12.189, "hse06_gap_between_levels_at_gamma_ev": 0.575, "failures": ["It gave no response to a field. Its gap in r²SCAN is under 0.25 eV, which is too narrow for a finite field."], "structure_from_the_learned_potential": {"cubic_cell_side_angstrom": 14.306, "positions_angstrom": {"As": [[8.674, 14.03, 1.019], [12.564, 12.154, 7.063], [6.941, 11.791, 3.428], [0.214, 4.351, 2.631], [10.597, 11.463, 8.397], [1.361, 10.533, 5.827], [7.648, 1.327, 11.586], [8.216, 9.847, 2.401], [6.654, 6.215, 11.043], [10.273, 12.508, 14.264], [0.811, 5.832, 6.531], [12.426, 5.72, 12.192], [6.925, 13.284, 11.75], [5.207, 1.433, 8.952], [13.703, 5.855, 8.545], [4.366, 8.665, 2.875], [9.657, 13.38, 4.83], [11.37, 14.237, 6.461], [3.479, 3.384, 5.463], [3.729, 4.941, 8.601], [3.769, 2.423, 3.077], [2.308, 10.037, 2.679], [12.82, 7.201, 14.248], [11.42, 4.183, 13.846], [1.009, 7.022, 14.301], [11.455, 1.82, 13.187], [3.137, 6.482, 10.389], [2.0, 3.378, 13.448], [10.406, 10.61, 1.598], [14.129, 13.335, 8.572], [8.526, 4.643, 11.551], [6.799, 3.022, 7.945]], "Ge": [[9.001, 1.531, 13.706], [8.957, 8.283, 4.328], [9.025, 12.031, 12.1], [6.275, 6.91, 6.896], [13.515, 8.304, 8.305], [3.485, 6.319, 3.714], [5.346, 13.733, 5.441], [9.141, 5.161, 13.929], [11.066, 11.67, 3.723], [12.848, 1.913, 7.773], [9.229, 7.508, 0.655], [3.792, 3.024, 10.253], [8.859, 1.361, 7.456], [0.354, 1.628, 12.51], [5.498, 10.151, 4.622], [1.692, 9.357, 0.365], [6.136, 5.299, 8.789], [6.598, 13.439, 14.156], [11.39, 9.211, 9.25], [3.607, 1.719, 12.533], [1.294, 6.566, 2.434], [9.761, 3.346, 4.277], [3.322, 12.16, 1.893], [1.648, 13.009, 0.221], [12.548, 5.227, 1.457], [5.449, 9.326, 0.685], [8.84, 11.777, 6.533], [13.326, 4.517, 5.096], [0.274, 8.244, 6.005], [1.775, 2.728, 1.512], [12.764, 0.487, 4.496], [10.113, 6.459, 11.196], [5.928, 3.358, 5.631], [9.481, 0.982, 9.896], [1.336, 11.313, 8.218], [10.485, 13.018, 10.323], [3.732, 10.233, 6.389], [0.781, 5.394, 10.67], [9.633, 8.402, 12.61], [5.675, 11.7, 1.313]], "Te": [[4.493, 4.707, 1.842], [11.82, 9.596, 11.823], [10.964, 5.687, 3.478], [6.815, 1.367, 4.226], [13.703, 8.145, 3.499], [14.186, 11.126, 14.142], [4.994, 1.117, 0.387], [3.708, 9.63, 13.054], [11.402, 2.629, 10.668], [13.523, 12.473, 3.574], [7.769, 9.845, 11.52], [3.899, 11.913, 8.403], [0.989, 9.354, 9.878], [2.909, 13.663, 3.95], [1.103, 2.752, 9.87], [7.068, 5.544, 4.814], [2.208, 13.781, 12.049], [6.651, 7.126, 0.123], [7.404, 9.327, 6.434], [8.095, 3.34, 1.086], [13.033, 13.095, 10.953], [7.346, 13.413, 8.005], [11.109, 3.769, 6.763], [11.096, 9.572, 5.293], [0.292, 1.991, 5.612], [11.357, 1.745, 2.743], [3.753, 7.668, 6.996], [4.512, 5.109, 12.213], [0.151, 0.648, 1.145], [3.569, 1.05, 6.884], [9.795, 7.222, 8.719]]}}, "structure_relaxed_by_dft": {"cubic_cell_side_angstrom": 14.267, "positions_angstrom": {"As": [[8.719, 13.982, 1.049], [12.488, 12.174, 7.078], [6.989, 11.662, 3.541], [0.229, 4.374, 2.691], [10.47, 11.478, 8.337], [1.361, 10.55, 5.9], [7.604, 1.293, 11.572], [8.242, 9.714, 2.451], [6.668, 6.223, 10.981], [10.255, 12.429, 14.246], [0.749, 5.842, 6.492], [12.429, 5.63, 12.129], [6.876, 13.219, 11.791], [5.221, 1.442, 8.944], [13.652, 5.849, 8.546], [4.352, 8.619, 2.838], [9.629, 13.394, 4.707], [11.264, 14.216, 6.381], [3.485, 3.343, 5.516], [3.784, 4.875, 8.483], [3.739, 2.354, 3.116], [2.29, 9.992, 2.666], [12.845, 7.152, 14.158], [11.364, 4.152, 13.793], [1.065, 6.982, 14.187], [11.506, 1.805, 13.102], [3.198, 6.621, 10.08], [2.03, 3.448, 13.526], [10.406, 10.523, 1.593], [14.073, 13.388, 8.567], [8.5, 4.599, 11.48], [6.834, 2.978, 7.89]], "Ge": [[9.017, 1.493, 13.656], [9.016, 8.132, 4.347], [8.991, 11.96, 12.101], [6.221, 6.779, 6.796], [13.436, 8.319, 8.296], [3.484, 6.296, 3.636], [5.318, 13.595, 5.474], [9.041, 5.108, 13.873], [11.065, 11.657, 3.695], [12.606, 1.921, 7.667], [9.171, 7.434, 0.686], [3.817, 3.118, 10.223], [8.807, 1.241, 7.38], [0.391, 1.722, 12.521], [5.51, 10.014, 4.678], [1.736, 9.324, 0.326], [6.173, 5.255, 8.74], [6.601, 13.409, 14.203], [11.311, 9.268, 9.214], [3.635, 1.814, 12.535], [1.308, 6.571, 2.383], [9.658, 3.421, 4.171], [3.303, 12.145, 1.918], [1.702, 13.016, 0.175], [12.541, 5.191, 1.433], [5.596, 9.311, 0.752], [8.721, 11.715, 6.343], [13.2, 4.532, 5.052], [0.262, 8.253, 6.007], [1.722, 2.686, 1.583], [12.747, 0.545, 4.477], [10.142, 6.426, 11.175], [5.938, 3.295, 5.6], [9.408, 0.944, 9.848], [1.338, 11.343, 8.281], [10.43, 12.973, 10.303], [3.749, 10.243, 6.453], [0.882, 5.639, 10.591], [9.592, 8.325, 12.605], [5.68, 11.702, 1.425]], "Te": [[4.579, 4.57, 1.867], [11.748, 9.571, 11.81], [10.845, 5.761, 3.372], [6.806, 1.291, 4.238], [13.717, 8.196, 3.46], [14.202, 11.117, 14.06], [4.945, 1.103, 0.443], [3.819, 9.659, 13.067], [11.334, 2.609, 10.587], [13.542, 12.446, 3.677], [7.68, 9.789, 11.602], [3.916, 11.887, 8.558], [0.889, 9.395, 9.934], [2.767, 13.593, 3.991], [1.152, 2.926, 9.936], [7.145, 5.443, 4.753], [2.234, 13.813, 11.94], [6.628, 7.006, 0.102], [7.38, 9.099, 6.499], [8.053, 3.265, 1.082], [12.979, 13.013, 10.923], [7.198, 13.303, 7.904], [10.896, 3.772, 6.728], [11.099, 9.538, 5.261], [0.274, 2.083, 5.641], [11.363, 1.799, 2.701], [3.701, 7.635, 6.774], [4.431, 5.272, 12.086], [0.097, 0.614, 1.112], [3.555, 1.012, 6.896], [9.747, 7.244, 8.725]]}}, "run_times": ["melt and quench on a learned NEP in LAMMPS, and an anneal on PET-MAD-S 1.6, 6 runs (97 to 103 atoms): 683 to 1,017 s each on 4 vCPUs (AMD EPYC, Intel Xeon).", "r²SCAN+rVV10 relaxation in VASP, 6 runs (97 to 103 atoms): 374 to 1,171 s each on 16 vCPUs (AMD EPYC, Intel Xeon).", "r²SCAN response to a field in VASP, 2 runs (97 atoms): 3,682 to 7,134 s each on 16 vCPUs (AMD EPYC, Intel Xeon).", "r²SCAN+rVV10 elastic constants in VASP, 6 runs (97 to 103 atoms): 760 to 1,386 s each on 16 vCPUs (AMD EPYC, Intel Xeon).", "HSE06 levels in VASP, 4 runs (97 to 103 atoms): 191 to 267 s each on 16 vCPUs (AMD EPYC).", "r²SCAN optical spectrum in VASP, 4 runs (97 to 103 atoms): 506 to 739 s each on 16 vCPUs (AMD EPYC, Intel Xeon).", "r²SCAN response to a field in VASP, with no result, 2 runs: 52 to 86 s each on 16 vCPUs (AMD EPYC, Intel Xeon)."]}